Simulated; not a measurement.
{"formula": "FeSb2S4", "space_group": "Pnma", "property": "the elastic constants, and the bulk, shear and Young's moduli, in a hybrid", "method": {"name": "small strains in a hybrid, starting from the crystal as relaxed in PBE0", "program": "dft", "run_in": "PBE0", "as_run": ["The DFT code strained the relaxed crystal in PBE0. Its stresses aren't corrected for its coarse k-mesh, since we make no such correction for a magnetic insulator."], "by_quantity": ["bulk modulus: PBE0, Hill's mean"], "in_general": "The crystal is strained slightly along each independent direction, in the hybrid that relaxed it and its own magnetic order. Each cell's atoms are relaxed on a coarse k-mesh, and r²SCAN's change of stress on a fine one corrects for that, except in a magnetic or correlated insulator, or where a strain nearly closes r²SCAN's gap. The moduli are Hill's means at 0 K. The DFT code relaxes the crystal and each strained cell's atoms, and gives the stresses. Our own scripts combine them and fit the constants."}, "notes": ["The DFT code strained the relaxed crystal in PBE0. Its stresses aren't corrected for its coarse k-mesh, since we make no such correction for a magnetic insulator."], "caution": "Some of these results are doubtful; see the notes after them.", "structure": {"cell": {"a": 11.657, "b": 3.765, "c": 14.663}, "sites": [["Fe", "4c", 0.1773, 0.25, 0.1641], ["Sb", "4c", 0.046, 0.25, 0.6224], ["Sb", "4c", 0.3544, 0.25, 0.4451], ["S", "4c", 0.0676, 0.25, 0.3108], ["S", "4c", 0.2045, 0.25, 0.7275], ["S", "4c", 0.2722, 0.25, 0.008], ["S", "4c", 0.4515, 0.25, 0.5941]], "relaxed_in": "PBE0", "starting_structure": "a measured one from the Crystallography Open Database"}, "values": {"bulk_modulus_in_GPa": 26, "shear_modulus_in_GPa": 18, "Young's_modulus_in_GPa": 43}, "notes_on_the_results": {"notes": ["Elastic constants in GPa (atoms relaxed under strains of about 1%, x along a and y in the plane of a and b, averaged over magnetic domains): C₁₁ = 36.3, C₁₂ = 22.1, C₁₃ = 13.7, C₂₂ = 98.3, C₂₃ = 18.1, C₃₃ = 26.1, C₄₄ = 17.3, C₅₅ = 15.3, C₆₆ = 30.7.", "A polycrystal, by Hill's mean: bulk modulus 25.7 GPa, shear modulus 17.6 GPa, Young's modulus 43.0 GPa, Poisson's ratio 0.22. The crystal is so anisotropic that the mean is only a rough guide, since Reuss's and Voigt's bounds put the bulk modulus between 21.6 and 29.8 GPa."]}, "run_times": {"this_calculation": ["PBE0 relaxation in a fixed cell for the elastic constants, 9 runs (56 atoms, 2 k-points, spin-polarised): from 1.8 min (6 steps) to 5.7 min (7 steps) on 32 vCPUs, summing to 27 min."]}}